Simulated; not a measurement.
{"material": "amorphous Ta₀.₉Al₀.₁O₂.₄ on GaAs", "family": "amorphous insulators on silicon, germanium and other cubic channels", "design": {"channel": "GaAs", "host": "Ta", "guest": "Al", "share": 0.1, "nitrogen": 0}, "what": "one periodic stack of amorphous Ta₀.₉Al₀.₁O₂.₄ and GaAs(001), with two interfaces", "formula": "Al4Ga48Ta34As40O103", "method": "A stack is periodic, with two abrupt interfaces on GaAs(001), and has no native oxide, interlayer, hydrogen or fixed charge. Both of the channel's faces end in Ga. The insulator has just enough extra anions to take the electrons of the faces' cut bonds. The insulator was melted and quenched between the faces by the learned potential PET-MAD, with every mass set to 25 u, under restraints that keep the channel whole, its back bonds free of anions, the anions apart and the film unpolarised. Then r²SCAN relaxed it for up to about eight steps at one k-point, with the channel's inner planes held, and lined up the two sides by the potentials at their atoms. The insulator's edges are medians over 6 cells of the glass alone, which PET-MAD quenched and r²SCAN relaxed. They are from PBE0 with 1/ε∞ of exact exchange, in one snapshot of PET-MAD's zero-point and 300 K vibrations. The channel's edges are HSE06's at r²SCAN's lattice, with the valence edge raised as spin–orbit coupling raises r²SCAN's. The code is our DFT code, but for the channel's lattice and spin–orbit shift and the glass's ε∞, which are VASP's.", "check_against_measurements": {"summary": "This method failed its check, against internal photoemission from one group on 12 channels and photoemission from seven groups on silicon. Between channels, a change in the insulator's conduction edge over the channel's valence edge was 0.68 eV off (root mean square), where 0.5 was allowed and predicting no change gives 0.70. A change of insulator was 0.69 eV off for electrons, against 0.64, and 0.87 for holes, against 0.92. Without silica, both were about twice as far off as predicting no change. Against internal photoemission, the conduction edges of insulators other than silica lay 0.5 eV too low on silicon, on average, and 0.5 eV too high on germanium. Barriers for holes were 0.7 eV too high on average, and Al₂O₃'s and HfO₂'s on silicon 0.9 to 2.3 eV too high. Nine of the alloy channels weren't compared, SiGe among them. The channel's gap, which the barrier for electrons subtracts, is unchecked, as are the density, the permittivity and the bonds.", "properties": {}}, "caveats": ["The potential feels no long-range field, and it sets where the ions near the interface end up, and so the interface's dipole. Melting eight pairs again in r²SCAN moved their mean barriers by up to 0.7 eV, and the standard errors leave that out.", "A stack has a gap if r²SCAN gives it over 0.3 eV at its one k-point. The others are averaged in, and the mean is unsound if they are the majority.", "By our own rule, a cell is partly crystallised if its cations' strongest Bragg peak is over half a perfect crystal's. Glassy ones have 0.15 to 0.4 of it, and some lie between.", "The hybrid's gaps of these glasses can miss those of real films by about 2 eV either way. Silica's is 9.9 eV against a measured 8.9 (Afanas'ev and Stesmans, 2000)."], "this_stack": {"electron_barrier_ev": 1.663, "hole_barrier_ev": 2.852, "r2scan_gap_at_one_k_point_ev": 1.733}, "mean_of_all_stacks": {"electron_barrier_ev": 1.259, "hole_barrier_ev": 3.256, "percent_with_a_gap": 100.0}, "partly_crystallised": false, "strongest_bragg_peak_of_the_cations": 0.227, "mean_atom_of_the_channel_faces": {"bonds_to_insulator_anions": 1.875, "bonds_to_insulator_cations": 0.0, "bonds_along_the_face": 0.0, "share_with_under_four_bonds": 0.188}, "largest_force_left_ev_angstrom": 0.075, "quench_ps": 13.8, "structure_from_learned_potential": {"lattice_angstrom": [[11.336, 0.0, 0.0], [0.0, 11.336, 0.0], [0.0, 0.0, 34.003]], "sites_fractional": [["Ga", 0.9693, 0.9853, 0.4222], ["Ga", 0.255, 0.287, 0.4193], ["Ga", 0.0468, 0.559, 0.4233], ["Ga", 0.2535, 0.7612, 0.4152], ["Ga", 0.4607, 0.9581, 0.4183], ["Ga", 0.7781, 0.2499, 0.4199], ["Ga", 0.4633, 0.4654, 0.4058], ["Ga", 0.7608, 0.7791, 0.3973], ["As", 0.1207, 0.3938, 0.3758], ["As", 0.368, 0.1267, 0.382], ["As", 0.1172, 0.8844, 0.378], ["As", 0.3723, 0.628, 0.3726], ["As", 0.6356, 0.3686, 0.3793], ["As", 0.8764, 0.121, 0.3737], ["As", 0.6037, 0.8795, 0.368], ["As", 0.8835, 0.6224, 0.3771], ["Ga", 0.0037, 0.2548, 0.3349], ["Ga", 0.2477, 0.007, 0.3361], ["Ga", 0.0019, 0.7539, 0.3341], ["Ga", 0.2483, 0.4996, 0.3322], ["Ga", 0.4998, 0.2439, 0.3368], ["Ga", 0.7493, 0.0017, 0.3316], ["Ga", 0.4951, 0.7425, 0.3297], ["Ga", 0.7511, 0.4985, 0.3348], ["As", 0.125, 0.125, 0.2917], ["As", 0.375, 0.375, 0.2917], ["As", 0.125, 0.625, 0.2917], ["As", 0.375, 0.875, 0.2917], ["As", 0.625, 0.125, 0.2917], ["As", 0.875, 0.375, 0.2917], ["As", 0.625, 0.625, 0.2917], ["As", 0.875, 0.875, 0.2917], ["Ga", 0.0, 0.0, 0.25], ["Ga", 0.25, 0.25, 0.25], ["Ga", 0.0, 0.5, 0.25], ["Ga", 0.25, 0.75, 0.25], ["Ga", 0.5, 0.0, 0.25], ["Ga", 0.75, 0.25, 0.25], ["Ga", 0.5, 0.5, 0.25], ["Ga", 0.75, 0.75, 0.25], ["As", 0.125, 0.375, 0.2084], ["As", 0.375, 0.125, 0.2084], ["As", 0.125, 0.875, 0.2084], ["As", 0.375, 0.625, 0.2084], ["As", 0.625, 0.375, 0.2084], ["As", 0.875, 0.125, 0.2084], ["As", 0.625, 0.875, 0.2084], ["As", 0.875, 0.625, 0.2084], ["Ga", 0.0, 0.25, 0.1667], ["Ga", 0.25, 0.0, 0.1667], ["Ga", 0.0, 0.75, 0.1667], ["Ga", 0.25, 0.5, 0.1667], ["Ga", 0.5, 0.25, 0.1667], ["Ga", 0.75, 0.0, 0.1667], ["Ga", 0.5, 0.75, 0.1667], ["Ga", 0.75, 0.5, 0.1667], ["As", 0.125, 0.125, 0.125], ["As", 0.375, 0.375, 0.125], ["As", 0.125, 0.625, 0.125], ["As", 0.375, 0.875, 0.125], ["As", 0.625, 0.125, 0.125], ["As", 0.875, 0.375, 0.125], ["As", 0.625, 0.625, 0.125], ["As", 0.875, 0.875, 0.125], ["Ga", 0.9913, 0.0056, 0.0848], ["Ga", 0.2498, 0.2513, 0.0864], ["Ga", 0.9992, 0.4999, 0.0849], ["Ga", 0.2544, 0.742, 0.0835], ["Ga", 0.51, 0.9904, 0.0846], ["Ga", 0.75, 0.2528, 0.081], ["Ga", 0.5018, 0.5025, 0.0805], ["Ga", 0.7457, 0.7542, 0.0808], ["As", 0.1224, 0.3703, 0.0454], ["As", 0.3798, 0.1222, 0.0517], ["As", 0.1244, 0.8795, 0.0503], ["As", 0.3715, 0.6182, 0.037], ["As", 0.6196, 0.371, 0.0355], ["As", 0.8722, 0.1238, 0.0375], ["As", 0.6162, 0.8712, 0.036], ["As", 0.883, 0.627, 0.0406], ["Ga", 0.0458, 0.2096, 0.0045], ["Ga", 0.2614, 0.9921, 0.0118], ["Ga", 0.0309, 0.7503, 0.0062], ["Ga", 0.2586, 0.4653, 0.9999], ["Ga", 0.4709, 0.2293, 0.9999], ["Ga", 0.7115, 0.0316, 0.9977], ["Ga", 0.4507, 0.7756, 0.9931], ["Ga", 0.7851, 0.4729, 0.0037], ["Ta", 0.3512, 0.6263, 0.8406], ["O", 0.93, 0.7378, 0.637], ["O", 0.336, 0.3299, 0.9818], ["O", 0.1663, 0.6929, 0.9812], ["O", 0.3756, 0.379, 0.4372], ["O", 0.6513, 0.1242, 0.7776], ["O", 0.9132, 0.8027, 0.7066], ["O", 0.6366, 0.6338, 0.7282], ["O", 0.0334, 0.3978, 0.7832], ["O", 0.0138, 0.5454, 0.6783], ["O", 0.0921, 0.1414, 0.6315], ["Ta", 0.7057, 0.4717, 0.7314], ["Ta", 0.3018, 0.7891, 0.7617], ["O", 0.053, 0.8534, 0.8394], ["O", 0.4058, 0.6428, 0.7806], ["O", 0.9461, 0.2454, 0.5161], ["O", 0.9001, 0.0372, 0.5594], ["O", 0.8766, 0.4234, 0.9628], ["Ta", 0.2786, 0.8566, 0.6434], ["O", 0.5971, 0.3173, 0.8235], ["Ta", 0.033, 0.4818, 0.7303], ["O", 0.2461, 0.7458, 0.814], ["O", 0.8667, 0.4544, 0.7336], ["O", 0.0063, 0.6052, 0.9207], ["O", 0.078, 0.2821, 0.9539], ["O", 0.7234, 0.9416, 0.5197], ["O", 0.1927, 0.0926, 0.9077], ["Ta", 0.1091, 0.4233, 0.829], ["O", 0.7735, 0.8356, 0.6011], ["O", 0.2036, 0.2806, 0.59], ["Al", 0.9784, 0.0963, 0.5197], ["O", 0.0451, 0.619, 0.7576], ["O", 0.0506, 0.5903, 0.8382], ["O", 0.5639, 0.1119, 0.6577], ["O", 0.5972, 0.1352, 0.9777], ["O", 0.7731, 0.9952, 0.9498], ["O", 0.5848, 0.9636, 0.4535], ["O", 0.6658, 0.6659, 0.8593], ["O", 0.1181, 0.4125, 0.5266], ["O", 0.4759, 0.5142, 0.8469], ["O", 0.3468, 0.891, 0.9838], ["Ta", 0.7355, 0.997, 0.4689], ["O", 0.6365, 0.3262, 0.7411], ["O", 0.2018, 0.9338, 0.6031], ["O", 0.297, 0.9568, 0.7512], ["Ta", 0.1448, 0.2969, 0.6505], ["Al", 0.6783, 0.4406, 0.6279], ["O", 0.8724, 0.7287, 0.8008], ["Ta", 0.6167, 0.7914, 0.7309], ["O", 0.0339, 0.3003, 0.6945], ["O", 0.7729, 0.0343, 0.63], ["O", 0.3573, 0.1109, 0.5918], ["Ta", 0.7563, 0.8258, 0.8327], ["O", 0.3435, 0.0017, 0.6701], ["Ta", 0.4832, 0.0369, 0.618], ["O", 0.4432, 0.7407, 0.8666], ["O", 0.5311, 0.5008, 0.6191], ["Ta", 0.1143, 0.9509, 0.8785], ["O", 0.95, 0.9944, 0.6731], ["O", 0.2506, 0.4312, 0.6452], ["Ta", 0.5736, 0.7729, 0.9042], ["O", 0.6418, 0.1759, 0.8964], ["Ta", 0.8527, 0.8688, 0.9268], ["O", 0.3955, 0.1407, 0.9545], ["Ta", 0.0204, 0.3434, 0.4798], ["O", 0.1717, 0.4893, 0.9517], ["O", 0.2573, 0.677, 0.7266], ["Ta", 0.8089, 0.1118, 0.7902], ["O", 0.1672, 0.2678, 0.8361], ["O", 0.4897, 0.7027, 0.9466], ["O", 0.4339, 0.3992, 0.7643], ["O", 0.8061, 0.1861, 0.6877], ["O", 0.3126, 0.6931, 0.6371], ["Al", 0.708, 0.1711, 0.6483], ["O", 0.5407, 0.9222, 0.9306], ["Ta", 0.9474, 0.1552, 0.7113], ["Ta", 0.0165, 0.4345, 0.9326], ["O", 0.639, 0.8909, 0.8652], ["O", 0.068, 0.5945, 0.5852], ["O", 0.2079, 0.0282, 0.8375], ["Ta", 0.1888, 0.1067, 0.5873], ["O", 0.1527, 0.6649, 0.4392], ["O", 0.1734, 0.8259, 0.9096], ["Ta", 0.0335, 0.905, 0.7198], ["O", 0.9357, 0.0262, 0.4746], ["O", 0.8271, 0.9694, 0.8188], ["O", 0.9565, 0.814, 0.9639], ["O", 0.8149, 0.2038, 0.8346], ["Ta", 0.3775, 0.537, 0.6327], ["O", 0.8212, 0.8899, 0.4319], ["Ta", 0.2451, 0.2151, 0.9417], ["O", 0.252, 0.4946, 0.8149], ["Ta", 0.0331, 0.7194, 0.8052], ["O", 0.4132, 0.5287, 0.6911], ["O", 0.4234, 0.1617, 0.7383], ["O", 0.1715, 0.1129, 0.9884], ["O", 0.0355, 0.4028, 0.618], ["O", 0.5959, 0.0389, 0.5785], ["O", 0.111, 0.8305, 0.7629], ["O", 0.6631, 0.8299, 0.7808], ["Ta", 0.9556, 0.5742, 0.6264], ["O", 0.7248, 0.1579, 0.4614], ["Al", 0.6985, 0.2684, 0.8605], ["O", 0.9162, 0.0124, 0.7476], ["O", 0.6977, 0.8578, 0.686], ["O", 0.9003, 0.2229, 0.7589], ["O", 0.2594, 0.6031, 0.8884], ["Ta", 0.157, 0.6668, 0.927], ["O", 0.8604, 0.7996, 0.8752], ["O", 0.4445, 0.8777, 0.6227], ["O", 0.9095, 0.3163, 0.4387], ["O", 0.1172, 0.0768, 0.7196], ["O", 0.6931, 0.2924, 0.6196], ["Ta", 0.7567, 0.9766, 0.5756], ["O", 0.3967, 0.1981, 0.8126], ["O", 0.9946, 0.5058, 0.4699], ["Ta", 0.5202, 0.2546, 0.7761], ["O", 0.7212, 0.761, 0.9329], ["O", 0.8077, 0.5222, 0.6125], ["O", 0.9716, 0.9838, 0.9021], ["Ta", 0.8412, 0.8727, 0.6562], ["Ta", 0.2947, 0.0872, 0.715], ["O", 0.1245, 0.0863, 0.5386], ["O", 0.0198, 0.3937, 0.8809], ["O", 0.7264, 0.4154, 0.8754], ["Ta", 0.1575, 0.4503, 0.5761], ["Ta", 0.6408, 0.509, 0.8401], ["O", 0.4209, 0.0828, 0.8813], ["O", 0.2623, 0.2249, 0.6817], ["O", 0.1501, 0.2604, 0.4593], ["O", 0.1596, 0.8575, 0.6824], ["O", 0.3003, 0.2893, 0.897], ["Ta", 0.53, 0.083, 0.9218], ["O", 0.6978, 0.5169, 0.7901], ["O", 0.457, 0.8156, 0.7311], ["O", 0.6897, 0.4688, 0.6782], ["Ta", 0.2921, 0.1651, 0.8525], ["Ta", 0.3454, 0.5212, 0.7406], ["O", 0.359, 0.8557, 0.439], ["O", 0.2029, 0.4448, 0.7299], ["O", 0.3109, 0.5172, 0.5797]]}, "structure_after_r2scan": {"lattice_angstrom": [[11.336, 0.0, 0.0], [0.0, 11.336, 0.0], [0.0, 0.0, 34.003]], "sites_fractional": [["Ga", 0.9721, 0.9859, 0.421], ["Ga", 0.2569, 0.2843, 0.4183], ["Ga", 0.0495, 0.5577, 0.4233], ["Ga", 0.2547, 0.7609, 0.4151], ["Ga", 0.4653, 0.9566, 0.417], ["Ga", 0.778, 0.2488, 0.42], ["Ga", 0.4657, 0.4655, 0.4054], ["Ga", 0.7614, 0.7782, 0.3967], ["As", 0.1214, 0.3935, 0.3758], ["As", 0.3697, 0.1254, 0.3818], ["As", 0.1182, 0.8842, 0.3777], ["As", 0.3732, 0.6272, 0.3726], ["As", 0.637, 0.3688, 0.3791], ["As", 0.8777, 0.1221, 0.3734], ["As", 0.6055, 0.879, 0.3667], ["As", 0.8847, 0.6219, 0.3773], ["Ga", 0.0047, 0.2558, 0.3347], ["Ga", 0.2488, 0.0066, 0.3358], ["Ga", 0.0023, 0.7544, 0.334], ["Ga", 0.2487, 0.4995, 0.3322], ["Ga", 0.4994, 0.2441, 0.3367], ["Ga", 0.7511, 0.0029, 0.3316], ["Ga", 0.4945, 0.7414, 0.3294], ["Ga", 0.7516, 0.4991, 0.3346], ["As", 0.125, 0.125, 0.2917], ["As", 0.375, 0.375, 0.2917], ["As", 0.125, 0.625, 0.2917], ["As", 0.375, 0.875, 0.2917], ["As", 0.625, 0.125, 0.2917], ["As", 0.875, 0.375, 0.2917], ["As", 0.625, 0.625, 0.2917], ["As", 0.875, 0.875, 0.2917], ["Ga", 0.0, 0.0, 0.25], ["Ga", 0.25, 0.25, 0.25], ["Ga", 0.0, 0.5, 0.25], ["Ga", 0.25, 0.75, 0.25], ["Ga", 0.5, 0.0, 0.25], ["Ga", 0.75, 0.25, 0.25], ["Ga", 0.5, 0.5, 0.25], ["Ga", 0.75, 0.75, 0.25], ["As", 0.125, 0.375, 0.2084], ["As", 0.375, 0.125, 0.2084], ["As", 0.125, 0.875, 0.2084], ["As", 0.375, 0.625, 0.2084], ["As", 0.625, 0.375, 0.2084], ["As", 0.875, 0.125, 0.2084], ["As", 0.625, 0.875, 0.2084], ["As", 0.875, 0.625, 0.2084], ["Ga", 0.0, 0.25, 0.1667], ["Ga", 0.25, 0.0, 0.1667], ["Ga", 0.0, 0.75, 0.1667], ["Ga", 0.25, 0.5, 0.1667], ["Ga", 0.5, 0.25, 0.1667], ["Ga", 0.75, 0.0, 0.1667], ["Ga", 0.5, 0.75, 0.1667], ["Ga", 0.75, 0.5, 0.1667], ["As", 0.125, 0.125, 0.125], ["As", 0.375, 0.375, 0.125], ["As", 0.125, 0.625, 0.125], ["As", 0.375, 0.875, 0.125], ["As", 0.625, 0.125, 0.125], ["As", 0.875, 0.375, 0.125], ["As", 0.625, 0.625, 0.125], ["As", 0.875, 0.875, 0.125], ["Ga", 0.9914, 0.0058, 0.0848], ["Ga", 0.25, 0.2511, 0.0864], ["Ga", 0.9986, 0.5, 0.0849], ["Ga", 0.2546, 0.7421, 0.0835], ["Ga", 0.5103, 0.9903, 0.0843], ["Ga", 0.7501, 0.2522, 0.081], ["Ga", 0.502, 0.5025, 0.0806], ["Ga", 0.7455, 0.7542, 0.081], ["As", 0.1216, 0.3699, 0.0453], ["As", 0.3793, 0.1219, 0.0512], ["As", 0.1256, 0.881, 0.0501], ["As", 0.3723, 0.619, 0.0367], ["As", 0.6192, 0.3705, 0.0354], ["As", 0.8735, 0.1238, 0.0369], ["As", 0.6167, 0.8705, 0.0353], ["As", 0.8826, 0.6277, 0.0409], ["Ga", 0.0475, 0.2097, 0.0041], ["Ga", 0.2623, 0.9918, 0.011], ["Ga", 0.0286, 0.752, 0.0067], ["Ga", 0.2586, 0.4648, 0.0007], ["Ga", 0.4712, 0.2297, 0.9996], ["Ga", 0.7137, 0.031, 0.9975], ["Ga", 0.4517, 0.7769, 0.9921], ["Ga", 0.7836, 0.4745, 0.0041], ["Ta", 0.3509, 0.617, 0.8413], ["O", 0.935, 0.7339, 0.6372], ["O", 0.3358, 0.3309, 0.9817], ["O", 0.1647, 0.6942, 0.9825], ["O", 0.3777, 0.3761, 0.4355], ["O", 0.6489, 0.1154, 0.7787], ["O", 0.9175, 0.8014, 0.7061], ["O", 0.6415, 0.6259, 0.7237], ["O", 0.0358, 0.3914, 0.7828], ["O", 0.022, 0.5421, 0.6786], ["O", 0.1003, 0.1367, 0.6316], ["Ta", 0.7073, 0.463, 0.7303], ["Ta", 0.3047, 0.7811, 0.7611], ["O", 0.059, 0.8486, 0.8406], ["O", 0.4067, 0.6332, 0.78], ["O", 0.9512, 0.2433, 0.5164], ["O", 0.904, 0.0328, 0.5581], ["O", 0.8776, 0.4259, 0.9636], ["Ta", 0.2835, 0.8529, 0.643], ["O", 0.5987, 0.3116, 0.8238], ["Ta", 0.0372, 0.4778, 0.7307], ["O", 0.2442, 0.7318, 0.8128], ["O", 0.869, 0.4562, 0.7324], ["O", 0.0105, 0.6061, 0.9201], ["O", 0.0804, 0.2834, 0.9536], ["O", 0.7279, 0.9343, 0.5182], ["O", 0.1984, 0.0896, 0.908], ["Ta", 0.1084, 0.4137, 0.8298], ["O", 0.7806, 0.8289, 0.6001], ["O", 0.2072, 0.2761, 0.5899], ["Al", 0.9831, 0.0938, 0.5189], ["O", 0.0506, 0.6141, 0.758], ["O", 0.0548, 0.5833, 0.8378], ["O", 0.5711, 0.1102, 0.6557], ["O", 0.5988, 0.1353, 0.9781], ["O", 0.7652, 0.9958, 0.9476], ["O", 0.5919, 0.959, 0.4514], ["O", 0.6673, 0.6628, 0.8576], ["O", 0.1238, 0.4093, 0.5264], ["O", 0.4786, 0.5084, 0.8476], ["O", 0.3489, 0.8931, 0.9823], ["Ta", 0.7407, 0.9952, 0.4678], ["O", 0.6437, 0.3164, 0.7428], ["O", 0.2065, 0.9287, 0.6024], ["O", 0.301, 0.9486, 0.7496], ["Ta", 0.1502, 0.2924, 0.6503], ["Al", 0.6823, 0.4339, 0.6264], ["O", 0.8789, 0.7224, 0.8015], ["Ta", 0.6211, 0.7833, 0.7294], ["O", 0.039, 0.2968, 0.6946], ["O", 0.7784, 0.0289, 0.6281], ["O", 0.3625, 0.1071, 0.5906], ["Ta", 0.7593, 0.8187, 0.8318], ["O", 0.3485, 0.0, 0.6692], ["Ta", 0.4882, 0.0328, 0.6171], ["O", 0.4436, 0.7372, 0.8638], ["O", 0.5375, 0.4993, 0.6175], ["Ta", 0.1188, 0.9476, 0.88], ["O", 0.9531, 0.9919, 0.6729], ["O", 0.2579, 0.4261, 0.6436], ["Ta", 0.572, 0.7719, 0.9023], ["O", 0.6524, 0.175, 0.8969], ["Ta", 0.8508, 0.8697, 0.9264], ["O", 0.4004, 0.1455, 0.9535], ["Ta", 0.0228, 0.3407, 0.4793], ["O", 0.1718, 0.4894, 0.9523], ["O", 0.2618, 0.6736, 0.7247], ["Ta", 0.8086, 0.1068, 0.7894], ["O", 0.1599, 0.2552, 0.8356], ["O", 0.4863, 0.7044, 0.9448], ["O", 0.4394, 0.3928, 0.7617], ["O", 0.8137, 0.1855, 0.6839], ["O", 0.3176, 0.6892, 0.6364], ["Al", 0.7146, 0.1681, 0.645], ["O", 0.536, 0.9218, 0.927], ["Ta", 0.9496, 0.153, 0.7103], ["Ta", 0.016, 0.4351, 0.933], ["O", 0.64, 0.8873, 0.8629], ["O", 0.0715, 0.5899, 0.5853], ["O", 0.2178, 0.019, 0.8387], ["Ta", 0.1943, 0.1013, 0.5865], ["O", 0.1564, 0.6622, 0.439], ["O", 0.177, 0.8233, 0.9107], ["Ta", 0.038, 0.9028, 0.7199], ["O", 0.94, 0.0253, 0.4737], ["O", 0.828, 0.9628, 0.8166], ["O", 0.9476, 0.8135, 0.9651], ["O", 0.8189, 0.1993, 0.8335], ["Ta", 0.3834, 0.5337, 0.6311], ["O", 0.826, 0.8913, 0.4295], ["Ta", 0.2473, 0.2164, 0.9418], ["O", 0.255, 0.4798, 0.8181], ["Ta", 0.0399, 0.7153, 0.8062], ["O", 0.4187, 0.5244, 0.6895], ["O", 0.4292, 0.1537, 0.7377], ["O", 0.1717, 0.1127, 0.9877], ["O", 0.0408, 0.3991, 0.6186], ["O", 0.5999, 0.0292, 0.5772], ["O", 0.1141, 0.8263, 0.7626], ["O", 0.6703, 0.8167, 0.7791], ["Ta", 0.9609, 0.5704, 0.6271], ["O", 0.7257, 0.1558, 0.4613], ["Al", 0.7041, 0.2654, 0.8599], ["O", 0.9193, 0.0105, 0.747], ["O", 0.7015, 0.8558, 0.685], ["O", 0.8941, 0.22, 0.7567], ["O", 0.2647, 0.5995, 0.8897], ["Ta", 0.1613, 0.6639, 0.9286], ["O", 0.8617, 0.7987, 0.8751], ["O", 0.4495, 0.8737, 0.623], ["O", 0.9097, 0.3144, 0.4389], ["O", 0.12, 0.0733, 0.7192], ["O", 0.698, 0.2871, 0.6151], ["Ta", 0.7617, 0.9681, 0.5737], ["O", 0.392, 0.1992, 0.8114], ["O", 0.9982, 0.5033, 0.47], ["Ta", 0.5226, 0.2473, 0.7765], ["O", 0.718, 0.7618, 0.9314], ["O", 0.8122, 0.5189, 0.6141], ["O", 0.9744, 0.9811, 0.9028], ["Ta", 0.8445, 0.8701, 0.6556], ["Ta", 0.2985, 0.0823, 0.7147], ["O", 0.1295, 0.0821, 0.5379], ["O", 0.019, 0.3909, 0.8814], ["O", 0.7328, 0.413, 0.8737], ["Ta", 0.1624, 0.4465, 0.5759], ["Ta", 0.6427, 0.5045, 0.8393], ["O", 0.43, 0.0975, 0.8813], ["O", 0.2672, 0.222, 0.6822], ["O", 0.1509, 0.2575, 0.4583], ["O", 0.1631, 0.8577, 0.6817], ["O", 0.2929, 0.2912, 0.8961], ["Ta", 0.5384, 0.0847, 0.9222], ["O", 0.6923, 0.5127, 0.7883], ["O", 0.4611, 0.806, 0.7308], ["O", 0.6881, 0.4469, 0.6775], ["Ta", 0.2924, 0.162, 0.8529], ["Ta", 0.3515, 0.5159, 0.7389], ["O", 0.3619, 0.8559, 0.4375], ["O", 0.2079, 0.4412, 0.7296], ["O", 0.3154, 0.5152, 0.5783]]}, "definitions": "The barrier for holes is the channel's valence edge less the insulator's, and that for electrons is the insulator's conduction edge less the channel's. By our own rule, the glass's valence edge passes over one filled level for every 20 anions, which in oxides usually puts it 0.2 to 0.7 eV under the highest, and with nitrogen can put it further. Its conduction edge passes over up to as many empty levels that are spread over fewer than ten atoms.", "run_times": ["r²SCAN and HSE06 on the channel's crystal in our DFT code (8 atoms): 46 s on 16 vCPUs (Intel Xeon).", "melt, quench and vibrations of the glass with PET-MAD, 6 runs (102 atoms): 797 to 1,451 s each on 4 vCPUs (AMD EPYC, Intel Xeon).", "r²SCAN relaxation of the glass in our DFT code, 6 runs (102 atoms): 92 to 294 s each on 16 vCPUs (AMD EPYC).", "levels of the glass in our DFT code, once with HSE06 and twice with dielectric-dependent PBE0, 6 runs (102 atoms): 207 to 438 s each on 16 vCPUs (AMD EPYC, Intel Xeon).", "melt and quench of the insulator on the channel with PET-MAD, 10 runs (229 atoms): 661 to 1,435 s each on 16 vCPUs (AMD EPYC, Intel Xeon).", "r²SCAN relaxation of the stack in our DFT code, 10 runs (229 atoms): 190 to 694 s each on 16 vCPUs (AMD EPYC, Intel Xeon)."]}